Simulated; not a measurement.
{"formula": "Na3Sr3AlAs4", "space_group": "P6_3mc", "property": "refractive index and optical absorption", "method": {"name": "r²SCAN+rVV10 by independent particles, moved to HSE06's gap, without excitons, local fields, phonons or spin–orbit coupling", "program": "dft", "known_error": "In our tests on 54 crystals with direct gaps over 1.2 eV, it missed the refractive index measured below the gap by 3% on average, while Abbe numbers were about a quarter too high, and absorption near the edge was often only half the measured."}, "notes": ["The onsets share the error of HSE06's gap. In our tests on 150 semiconductors to which it gave 1 to 4 eV, HSE06 missed the measured gap by 0.3 eV on average, and was up to about 1 eV too narrow in ionic ones.", "The remaining notes are on the crystal's structure and ground state.", "The gap in r²SCAN+rVV10 is typically 20 to 30% too narrow, by our tests."], "caution": "Some of these results are doubtful; see the notes after them.", "structure": {"cell": {"a": 9.569, "c": 7.526}, "sites": [["Na", "6c", 0.1344, 0.8656, 0], ["Sr", "6c", 0.4764, 0.5236, 0.3325], ["Al", "2b", "1/3", "2/3", 0.7085], ["As", "2b", "1/3", "2/3", 0.047], ["As", "6c", 0.1895, 0.8105, 0.6128]], "relaxed_in": "r²SCAN+rVV10", "starting_structure": "a guess, made by putting other elements into another crystal's structure, and relaxing or resizing it with learned potentials"}, "values": {"refractive_index_at_long_wavelengths": 2.67, "electronic_permittivity": 7.15, "refractive_index_at_589_nm": 3.05, "birefringence_at_long_wavelengths": 0.022, "birefringence_at_589_nm": 0.005, "abbe_number": null, "onset_of_direct_absorption_at_1_per_μm_eV": 1.67, "onset_above_band_gap_eV": 0.22, "onset_of_direct_absorption_at_10_per_μm_eV": 2.67, "direct_absorption_at_589_nm_per_μm": 2.6, "efficiency_of_an_ideal_solar_cell_0.5_μm_thick_by_direct_absorption_percent": 26.3}, "ground_state": {"method": "r²SCAN+rVV10", "program": "dft", "energy_above_hull_meV_per_atom": 0, "magnetic_order": "none"}, "notes_on_the_results": {"notes": ["Every transition is moved up by 0.30 eV, which makes the least direct gap 1.45 eV, as in HSE06. That is also its band gap.", "The transition across r²SCAN+rVV10's least direct gap, at Γ, is allowed: its Kane energy 2|p|²/m is 1.29 eV, as a mean over polarisations (0.00 across c and 3.9 along c).", "Some polarisation reaches 1 per μm at 1.48 eV, and at 1.73 eV all of them do, a spread of 0.24 eV. By axis, it is first reached at 1.73 eV across c and 1.48 eV along c.", "Up to 8 eV, the mean ε₂, smoothed by 0.1 eV, has a peak of 12 at 4.2 eV.", "Light of 589 nm lies above the direct gap, so the index there is the real part of a complex one, which we haven't tested and which can change fast with the wavelength. The mean index rises by 0.4709 from 656 to 486 nm, for an Abbe number of 4.4, which doesn't count, since the crystal absorbs at or near those wavelengths.", "Sunlight (AM1.5G) offers 30.9 mA/cm² above the band gap of 1.45 eV, of which a film 500 nm thick on a mirror, with no reflection at its front, absorbs 24.9. With only the radiative loss of a perfect absorber with that gap, a film's efficiency would be 26.3%."]}, "run_times": {"this_property": ["HSE06 single point with band energies (22 atoms, 36 k-points, bands at 2 k-points): 70 s on 32 vCPUs (Intel Xeon).", "r²SCAN+rVV10 single point with independent-particle optics (22 atoms, 36 k-points, 257 bands, k·p interpolation between the k-points): 3.1 min on 4 vCPUs (Intel Xeon).", "r²SCAN+rVV10 single point with independent-particle optics (22 atoms, 36 k-points, 1 k-point for the optics, 64 empty bands): 2.8 min on 4 vCPUs (Intel Xeon).", "Together these used 61 vCPU-minutes."]}}